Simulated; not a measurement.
{"formula": "AgZnIrF6", "space_group": "P-31c", "property": "relaxed structure and formation energy", "method": {"name": "r²SCAN", "program": "our DFT code", "known_error": "On oxides and halides in our tests, it missed measured formation enthalpies by 0.07 eV per atom and volumes by 1% on average. Its competing phases and elements may have used any of our builds. Put on one zero, their energies agreed within 0.13 meV per atom in nine of ten, but about one magnetic run in fifty ended in another state."}, "notes": ["A learned potential took the relaxation's first steps, and DFT finished it. No distortion of lower symmetry was looked for, except any that an order of spins or orbitals brings, so the crystal may be unstable against one.", "The values with spin–orbit coupling rest on a further run, with no atom moved. All the others leave it out. In our tests on six compounds, our DFT code and VASP differed by 0.01 eV per atom on average in the coupling's effect on the formation energy.", "The hull is built from a list of measured and predicted phases of these elements, in the same method. Most of those were relaxed by a learned potential and then loosely by DFT, which in a few left the potential's cell as it was.", "In our tests the cohesive energies of 22 transition metals missed by 0.4 eV per atom on average, and a compound carries its elements' errors in proportion.", "The formation energy is relative to fcc Ag, hcp Zn, fcc Ir and F₂ molecules.", "Our list of phases has no other structure of this formula, so none was compared.", "r²SCAN puts Cu's and Ag's filled d levels too high, so such a compound's gap is typically 1 to 2 eV too narrow, and can close.", "With spin–orbit coupling a gap in r²SCAN is usually too narrow, so it needn't be nearer the real one than the gap without."], "structure": {"cell": {"a": 5.398, "c": 10.194}, "sites": [["Ag", "2b", 0, 0, 0], ["Zn", "2c", "1/3", "2/3", 0.25], ["Ir", "2d", "2/3", "1/3", 0.25], ["F", "12i", 0.0036, 0.359, 0.6471]], "relaxed_in": "r²SCAN", "before_relaxation": {"source": "a calculated one from the Alexandria database", "space_group": "P-31c", "cell": {"a": 5.506, "c": 10.31}, "sites": [["Ag", "2b", 0, 0, 0], ["Zn", "2c", "1/3", "2/3", 0.25], ["Ir", "2d", "2/3", "1/3", 0.25], ["F", "12i", 0.0062, 0.362, 0.6471]]}}, "values": {"formation_energy_eV_per_atom": -1.793, "energy_above_hull_meV_per_atom": 48, "cohesive_energy_eV_per_atom": 3.65, "band_gap_eV": 2.04, "gap_is_direct": true, "least_direct_gap_eV": 2.04, "density_g_per_cm3": 6.19, "volume_Å3_per_atom": 14.29, "magnetic_order": "none", "formation_energy_with_spin_orbit_eV_per_atom": -1.805, "band_gap_with_spin_orbit_eV": 1.73, "least_direct_gap_with_spin_orbit_eV": 1.73, "dimensions_of_bonding": 3, "is_polar": false, "nearest_neighbours_Å": {"Ir–F": 2.02, "Zn–F": 2.04, "Ag–F": 2.44}, "neighbours": {"Ag": "6 F at 2.44 Å [AgF₆ octahedron, angles 86 to 94°]", "Zn": "6 F at 2.04 Å [ZnF₆ octahedron, angles 79 to 96°]", "Ir": "6 F at 2.02 Å [IrF₆ octahedron, angles 80 to 95°]", "F": "1 Ir at 2.02 Å, 1 Zn at 2.04 Å (Ir–F–Zn 100°) and 1 Ag at 2.44 Å"}, "shortest_distances_of_other_pairs_Å": {"Zn–Ir": 3.12}, "lowest_mixture_of_other_formulas": [{"formula": "AgIrF5", "space_group": "C2/c", "share_of_atoms": 0.389, "formation_energy_eV_per_atom": -1.556, "structure_is_by_analogy": true}, {"formula": "ZnF2", "space_group": "P4_2/mnm", "share_of_atoms": 0.333, "formation_energy_eV_per_atom": -2.591, "structure_is_from": "the Materials Project"}, {"formula": "Ag2IrF6", "space_group": "P4_2/mnm", "share_of_atoms": 0.25, "formation_energy_eV_per_atom": -1.488, "structure_is_from": "OQMD"}, {"formula": "Ir", "share_of_atoms": 0.028}], "energy_above_that_mixture_meV_per_atom": 48}, "notes_on_the_results": {"notes": ["Through its 6 F, Ag shares corners with 6 Zn and 6 Ir. Through its 6 F, Zn shares edges with 3 Ir, and corners with 6 Ag. Through its 6 F, Ir shares edges with 3 Zn, and corners with 6 Ag.", "No moments survive from a start with parallel spins.", "The band gap is direct, at Γ."]}, "run_times": {"relaxation_and_ground_state": ["The learned potential PET-MAD, first guess at the structure, which DFT may not use (18 atoms): 16 s on 4 vCPUs (AMD EPYC).", "Our DFT code, r²SCAN single point, 3 runs (18 atoms): from 9 s (32 k-points) to 19 s (196 k-points) on 4 vCPUs (AMD EPYC), summing to 41 s.", "Our DFT code, r²SCAN relaxation (18 atoms, 48 k-points, 6 steps): 16 s on 4 vCPUs (AMD EPYC).", "Our DFT code, r²SCAN single point with band energies, 2 runs (18 atoms, 48 k-points): 11 s (bands at 3 k-points) and 16 s (bands at 35 k-points) on 4 vCPUs (AMD EPYC).", "Our DFT code, r²SCAN+SOC single point with band energies, 2 runs (18 atoms, 32 k-points): 9 s (bands at 7 k-points) and 11 s (with a search for the band edges over many further k-points) on 16 vCPUs (AMD EPYC).", "Together these used 12 vCPU-minutes."]}}